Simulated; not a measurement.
{"formula": "HgCd3Te4", "space_group": "P-43m", "property": "Seebeck coefficient against doping and temperature", "of": {"carriers": "holes"}, "method": {"name": "Boltzmann equation at a constant relaxation time, on HSE06's bands with spin–orbit coupling, as our own script fitted them to its levels and r²SCAN's", "program": "The DFT code and BoltzTraP2 26.3.1", "known_error": "In our tests on 16 doped crystals with gaps under 1 eV in r²SCAN, it missed 66 measured coefficients by 20 μV/K in the median, and nine in ten by under 70."}, "notes": ["BoltzTraP2 interpolated the bands from 58 k-points that symmetry leaves distinct, and misses further points near the edges by about 1 meV.", "Each mass is that of one parabolic band with as many holes and the same conductivity or Seebeck coefficient.", "While one sign of carrier conducts, the coefficient depends on how the relaxation time changes with energy, and not on its length. The second set of values has scattering in proportion to the density of states, which in doped crystals missed measurements by more, nearly always falling short, and sometimes had the wrong sign.", "Doping only moves the Fermi level in the static crystal's bands, which is crude at 10²¹ per cm³. Phonon drag and polarons are left out, and whether the crystal can be so doped or so heated isn't calculated.", "The remaining notes are on the crystal's structure and ground state.", "The ground state's two gaps alone don't show whether spin–orbit coupling has inverted the bands.", "Without spin–orbit coupling, a narrow gap in r²SCAN+rVV10 of a compound of Sb, Te, Hg or Tl can be too wide as well as too narrow.", "With spin–orbit coupling a gap in r²SCAN+rVV10 is usually too narrow, unless the bands are inverted, so it needn't be nearer the real one than the gap without."], "caution": "Some of these results are doubtful; see the notes after them.", "values": {"net_doping_per_cm3": [1e+18, 1e+19, 1e+20, 1e+21], "seebeck_coefficient_microvolt_per_K": {"300 K": [452, 259, 98, 28], "600 K": [547, 350, 168, 57], "900 K": [554, 407, 219, 86]}, "seebeck_coefficient_with_scattering_by_density_of_states_microvolt_per_K": {"300 K": [400, 209, 62, 8], "600 K": [488, 295, 118, 19], "900 K": [-99, 333, 160, 34]}, "conductivity_over_relaxation_time_1e18_per_ohm_m_s": {"300 K": [0.058, 0.57, 5.4, 42], "600 K": [0.054, 0.54, 5.2, 42], "900 K": [0.053, 0.51, 4.9, 41]}, "undoped_seebeck_coefficient_microvolt_per_K": {"600 K": -485, "900 K": -316}, "undoped_seebeck_coefficient_with_scattering_by_density_of_states_microvolt_per_K": {"600 K": -676, "900 K": -446}, "undoped_conductivity_over_relaxation_time_1e18_per_ohm_m_s": {"600 K": 0.0011, "900 K": 0.028}, "undoped_carriers_of_each_sign_per_cm3": {"600 K": 3000000000000000.0, "900 K": 8.6e+16}, "fermi_level_below_the_valence_band_top_eV": {"300 K": [-0.07, -0.01, 0.1, 0.4], "600 K": [-0.2, -0.08, 0.07, 0.4], "900 K": [-0.35, -0.17, 0.03, 0.38]}, "conductivity_mass_in_electron_masses": {"300 K": [0.49, 0.49, 0.52, 0.67], "600 K": [0.52, 0.52, 0.54, 0.68], "900 K": [0.55, 0.55, 0.57, 0.68]}, "seebeck_mass_in_electron_masses": {"300 K": [0.73, 0.73, 0.75, 0.93], "600 K": [0.76, 0.76, 0.78, 0.97], "900 K": [0.79, 0.8, 0.81, 1.0]}, "highest_power_factor_over_relaxation_time_1e10_W_per_m_K2_s": {"300 K": 5.4, "600 K": 15, "900 K": 30}, "doping_at_that_power_factor_per_cm3": {"300 K": 6e+19, "600 K": 2e+20, "900 K": 1e+21}, "seebeck_coefficient_at_that_power_factor_microvolt_per_K": {"300 K": 129, "600 K": 130, "900 K": 86}, "with_a_coefficient_of_at_least_100_microvolt_per_K": {"highest_power_factor_over_relaxation_time_1e10_W_per_m_K2_s": {"900 K": 30}, "doping_at_that_power_factor_per_cm3": {"900 K": 7e+20}, "seebeck_coefficient_at_that_power_factor_microvolt_per_K": {"900 K": 100}}, "gap_of_these_bands_eV": 0.82}, "structure": {"cell": {"a": 6.519}, "sites": [["Hg", "1a", 0, 0, 0], ["Cd", "3c", 0, 0.5, 0.5], ["Te", "4e", 0.2506, 0.2506, 0.2506]], "relaxed_in": "r²SCAN+rVV10", "starting_structure": "an ordered model of a disordered alloy, made by putting other elements into a structure from the Materials Project or the Crystallography Open Database and relaxing it with the learned potential PET-OMat"}, "ground_state": {"method": "r²SCAN+rVV10", "program": "dft", "energy_above_hull_meV_per_atom": 4, "magnetic_order": "none"}, "notes_on_the_results": {"notes": ["The bands are r²SCAN's, corrected by a fit to HSE06's own levels at 34 k-points. Near the edges the fit misses a point that is left out of it by about 1 meV, on average.", "The bands have a gap of 0.82 eV, against a gap of 0.49 eV in r²SCAN with spin–orbit coupling.", "Within 0.3 eV of their top, the valence bands have maxima at Γ (one valley, shared by 2 bands).", "The undoped crystal's own electrons and holes change the coefficient by 10 μV/K or more up to 10¹⁸ per cm³ at 900 K, and the second set's often at heavier doping and lower temperature too. Those values hang on the gap, and on giving electrons and holes the same relaxation time.", "The undoped values hang on the gap, and the coefficient above all on the assumption that electrons and holes have the same relaxation time. At 600 and 900 K they hold only for a perfect crystal, since a real one's defects can outnumber so few carriers. At 300 K the gap is too wide for the sums to give them.", "The highest power factor is sought among the dopings of 10¹⁷ to 10²¹ per cm³ that give the coefficient the carriers' own sign, and leave the Fermi level within 0.5 eV of the gap. At 900 K it is still rising at one of those limits. At 900 K its coefficient is under 100 μV/K in size, so the carriers' own conduction of heat would leave a poor thermoelectric."]}, "run_times": {"this_property": ["r²SCAN single point, 2 runs (8 atoms): 6 s (32 k-points) and 10 s (128 k-points) on 4 vCPUs (AMD EPYC).", "r²SCAN single point with band energies, 2 runs (8 atoms, 5×5×5 k-mesh): 9 s (bands at 2 k-points) and 16 s (bands at 36 k-points) on 4 vCPUs (AMD EPYC).", "r²SCAN+SOC single point with band energies, 4 runs (8 atoms, 5×5×5 k-mesh): from 13 s (bands at 14 k-points) to 31 s (bands at 46 k-points) on 16 vCPUs (AMD EPYC), summing to 77 s.", "r²SCAN+SOC single point with band energies, 2 runs (8 atoms, 5×5×5 k-mesh): 27 s (bands at 3 k-points) and 29 s (bands at 4 k-points) on 4 vCPUs (AMD EPYC).", "Gaussian-process model of a hybrid's correction to the bands, 3 runs: 1 s each on 4 vCPUs (AMD EPYC), summing to 3 s.", "HSE06+SOC single point with band energies, 4 runs (8 atoms, 3×3×3 k-mesh, light settings): from 1.9 min to 4.0 min (both of those: bands at 9 k-points) on 32 vCPUs, summing to 11 min.", "BoltzTraP2, band interpolation and Boltzmann transport (8 atoms, 10 bands, 58 irreducible k-points): 4 s on 4 vCPUs (AMD EPYC).", "BoltzTraP2, band interpolation and search for valleys (8 atoms, 10 bands, 58 irreducible k-points): 3 s on 4 vCPUs (AMD EPYC).", "Together these used 6.6 vCPU-hours."]}}